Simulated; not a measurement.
{"formula": "Sr2TiTaO6", "space_group": "P4/mmm", "property": "relaxed structure and formation energy", "method": {"name": "r²SCAN+U (U = 1.4 eV on Ti)", "program": "dft", "known_error": "On oxides and halides with a U in our tests, it missed measured formation enthalpies by 0.03 eV per atom and volumes by 1% on average. Its competing phases and elements may have used any of our builds. Put on one zero, their energies agreed within 0.13 meV per atom in nine of ten, but about one magnetic run in fifty ended in another state."}, "notes": ["A learned potential took the relaxation's first steps, and DFT finished it. No distortion of lower symmetry was looked for, except any that an order of spins or orbitals brings, so the crystal may be unstable against one.", "The energies of the metals with a U, and of O₂, F₂ and Cl₂, each have a shift that is fitted to measured formation enthalpies.", "The states at the Fermi level are averaged over about 0.1 eV.", "A label such as O1 counts that element's sites, in the structure's order.", "The formation energy is relative to fcc Sr (ferromagnetic in r²SCAN, unlike the real metal; the moments lower that metal by about 8 meV per Sr atom), Ti's fitted energy, bcc Ta and O₂'s fitted energy.", "r²SCAN+U can choose the wrong magnetic order, or give one to a crystal that really has none.", "A U can give moments to a compound with one d electron that really has none, as it does the metal SrVO₃, and VO₂, whose ions really pair."], "caution": "Some of these results are doubtful; see the notes after them.", "values": {"formation_energy_eV_per_atom": -3.38, "energy_above_hull_meV_per_atom": 26, "band_gap_eV": 0.0, "states_at_fermi_level_per_eV_per_atom": 0.13, "unenhanced_sommerfeld_coefficient_mJ_per_K2_per_mol_of_atoms": 0.31, "density_g_per_cm3": 6.55, "volume_Å3_per_atom": 12.68, "magnetic_order": "antiferromagnetic", "kind_of_order_is_decided_in_this_method": true, "net_moment_μB_per_formula_unit": 0.0, "formation_energy_with_spin_orbit_eV_per_atom": -3.379, "band_gap_with_spin_orbit_eV": 0.0, "states_at_fermi_level_with_spin_orbit_per_eV_per_atom": 0.13, "dimensions_of_bonding": 3, "is_polar": false, "nearest_neighbours_Å": {"Ta–O": 1.97, "Ti–O": 1.99, "Sr–O": 2.71}, "neighbours": {"Sr": "12 O (4 at 2.71, 4 at 2.82 and 4 at 2.94 Å) [SrO₁₂ cuboctahedron]", "Ti": "6 O (4 at 1.99 and 2 at 2.03 Å) [TiO₆ octahedron]", "Ta": "6 O (2 at 1.97 and 4 at 1.99 Å) [TaO₆ octahedron]", "O1": "2 Ta at 1.99 Å (180° apart) and 4 Sr at 2.94 Å", "O2": "2 Ti at 1.99 Å (180° apart) and 4 Sr at 2.71 Å", "O3": "1 Ta at 1.97 Å, 1 Ti at 2.03 Å (Ta–O–Ti 180°) and 4 Sr at 2.82 Å"}, "shortest_distances_of_other_pairs_Å": {"Sr–Ti": 3.36, "Sr–Ta": 3.55, "Sr–Sr": 3.68, "Ti–Ti": 3.98, "Ta–Ta": 3.98}, "lowest_mixture_of_other_formulas": [{"formula": "Sr3Ti2TaO9", "space_group": "P-3m1", "share_of_atoms": 0.75, "formation_energy_eV_per_atom": -3.42, "structure_is_by_analogy": true}, {"formula": "Sr5Ta4O15", "space_group": "P-3c1", "share_of_atoms": 0.24, "formation_energy_eV_per_atom": -3.421, "structure_is_from": "the Materials Project"}, {"formula": "Ta", "space_group": "P-42_1m", "share_of_atoms": 0.01, "formation_energy_eV_per_atom": -0.01, "lies_below_the_elements_reference": true, "structure_is_from": "the Materials Project"}], "energy_above_that_mixture_meV_per_atom": 7}, "structure": {"cell": {"a": 3.979, "c": 8.007}, "sites": [["Sr", "2g", 0, 0, 0.2301], ["Ti", "1c", 0.5, 0.5, 0], ["Ta", "1d", 0.5, 0.5, 0.5], ["O", "2e", 0, 0.5, 0.5], ["O", "2f", 0, 0.5, 0], ["O", "2h", 0.5, 0.5, 0.254]], "relaxed_in": "r²SCAN+U (U = 1.4 eV on Ti)", "before_relaxation": {"source": "a calculated one from the Alexandria database", "space_group": "P4/mmm", "cell": {"a": 4.014, "c": 8.042}, "sites": [["Sr", "2g", 0, 0, 0.2296], ["Ti", "1c", 0.5, 0.5, 0], ["Ta", "1d", 0.5, 0.5, 0.5], ["O", "2e", 0, 0.5, 0.5], ["O", "2f", 0, 0.5, 0], ["O", "2h", 0.5, 0.5, 0.2515]]}}, "notes_on_the_results": {"notes": ["The values with spin–orbit coupling rest on a further run, with no atom moved and the spins started along c. All the others leave it out. The coupling's change in the states at the Fermi level is only rough, above all near a band's edge, since its tetrahedra aren't corrected for the bands' curvature.", "The hull is built from a list of measured and predicted phases of these elements, in the same method. Most of those were relaxed by a learned potential and then loosely by DFT, which in a few left the potential's cell as it was. Where a further search of such a phase's structure and magnetic order ended lower and lowers the hull, that result counts.", "Through its 12 O, Sr shares faces with 6 Sr, 4 Ti and 4 Ta, and corners with 12 Sr. Through its 6 O, Ti shares faces with 8 Sr, and corners with 4 Ti (Ti–O–Ti 180°) and 2 Ta. Through its 6 O, Ta shares faces with 8 Sr, and corners with 2 Ti and 4 Ta (Ta–O–Ta 180°).", "The crystal lies 26 meV per atom above another structure of this formula, one from Alexandria in space group P-1. That structure has a formation energy of −3.406 eV per atom and 12.7 Å³ per atom, and is listed with 10 atoms in its primitive cell. On its own mesh of k-points, that structure's gap is 0.6 eV in r²SCAN+U (a full calculation may find another magnetic order, and a gap that differs by about 1 eV).", "Occupations of the d shells' natural orbitals, out of 1 for each spin, with U = 1.4 eV on Ti: Ti, majority 0.43 × 2, 0.26, 0.23, 0.18 and minority 0.25, 0.23, 0.14, 0.12 × 2.", "The electrons with a U may settle in several states, and this is the lowest that a search found in this cell.", "Its electrons could fill whole bands, but these overlap the next by at least 1.86 eV.", "The crystal comes out as a metal with its U, which suits insulators: a U favours moments, and an order of charges or orbitals that would open a gap can be missed."]}, "run_times": {"relaxation_and_ground_state": ["The learned potential PET-MAD, first guess at the structure, which DFT may not use (10 atoms): 13 s on 4 vCPUs (AMD EPYC).", "r²SCAN+U single point, 6 runs (10 atoms, spin-polarised): from 17 s (64 k-points) to 54 s (648 k-points) on 4 vCPUs (AMD EPYC), summing to 3.0 min.", "r²SCAN+U search for the lowest filling of the orbitals, 2 runs (spin-polarised, light settings): 12 s (20 atoms, 16 k-points) and 34 s (10 atoms, 18 k-points) on 4 vCPUs.", "r²SCAN+U single point, 14 runs: from 7 s (10 atoms, 196 k-points, light settings) to 24 s (20 atoms, 98 k-points, spin-polarised, light settings) on 4 vCPUs, summing to 4.0 min.", "r²SCAN+U single point, 4 runs (20 atoms, spin-polarised): from 10 s (108 k-points, light settings) to 25 s (128 k-points, light settings) on 16 vCPUs, summing to 69 s.", "r²SCAN+U relaxation, 3 runs: from 12 s (10 atoms, 648 k-points, 5 steps) to 38 s (20 atoms, 324 k-points, spin-polarised, 5 steps) on 16 vCPUs (AMD EPYC), summing to 65 s.", "r²SCAN+U relaxation (10 atoms, 294 k-points, 6 steps): 23 s on 4 vCPUs (AMD EPYC).", "r²SCAN+U single point with band energies (20 atoms, 324 k-points, bands at 111 k-points, spin-polarised): 34 s on 16 vCPUs (AMD EPYC).", "r²SCAN+U single point with density of states (20 atoms, 98 k-points, 784-point k-mesh for the density of states, spin-polarised): 24 s on 16 vCPUs (AMD EPYC).", "r²SCAN+U+SOC single point with density of states (20 atoms, 98 k-points, 784-point k-mesh for the density of states): 1.7 min on 16 vCPUs (AMD EPYC).", "Together these used 1.9 vCPU-hours."]}}